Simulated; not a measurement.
{"formula": "RhAu2Zn8", "space_group": "C2/m", "property": "optical response and colour of a metal", "method": {"name": "r²SCAN", "program": "dft", "known_error": "In our tests on 21 metals, its reflectance near 633 nm missed the measured one by 4 percentage points in the median, but by 19 to 28 in copper, TiN and AuAl₂, and in an earlier test by 38 in VN."}, "notes": ["The spectrum is that of independent particles, without local fields or spin–orbit coupling. The free electrons' damping isn't calculated, but taken as 0.1 eV. The transitions between bands are smeared by 0.1 eV, and their lifetimes, which would smooth peaks and dips, are left out.", "A reflectance is a flat surface's at normal incidence, and the colour is that of its mirror reflection in daylight. They and ε are means over polarisations. The film is free-standing and has that mean ε, and the sunlight is AM1.5G. The sphere is far smaller than the wavelength, and a value for a range is a mean over photon energy. The dip is the lowest clear local minimum from 390 to 750 nm, and its place is only rough.", "The lowest plasmon is taken as the first energy at which ε₁ rises through zero with an ε₂ under 2, or under 5 if that zero is sharp. The strongest peak of energy loss can lie far higher. Over 8 eV ε₁ often grazes zero, so the plasmon can be many eV wide, and another zero could have counted. Its energy hasn't been tested against measurement."], "structure": {"cell": {"a": 17.538, "b": 4.35, "c": 4.531, "beta": 102.12}, "sites": [["Rh", "2a", 0, 0, 0], ["Au", "4i", 0.3312, 0, 0.2421], ["Zn", "4i", 0.0742, 0, 0.5534], ["Zn", "4i", 0.1537, 0, 0.1074], ["Zn", "4i", 0.2501, 0, 0.6766], ["Zn", "4i", 0.4286, 0, 0.8286]], "relaxed_in": "r²SCAN", "starting_structure": "a calculated one from the Alexandria database"}, "values": {"unscreened_plasma_energy_of_free_electrons_eV": 6.84, "least_unscreened_plasma_energy_over_polarisations_eV": 6.01, "polarisation_of_plasmon_and_onset": "in the direction in which the crystal conducts best", "lowest_plasmon_eV": 12.71, "interband_onset_eV": null, "reflectance_percent": {"450 nm": 56, "550 nm": 72, "633 nm": 74, "650 nm": 75}, "permittivity_at_633_nm": {"ε1": -17, "ε2": 16}, "dip_in_reflectance": {"wavelength_nm": 430, "reflectance_percent": 55}, "interband_ε2": {"0.5 eV": 100, "0.75 eV": 59, "1 eV": 35, "1.25 eV": 25, "1.5 eV": 22, "2 eV": 15, "3 eV": 12, "5 eV": 5.1}, "plasmonic_quality_−ε1/ε2_at_633_nm": 1.0, "colour_CIELAB": {"L*": 87, "a*": 0, "b*": 12, "C*": 12}, "sunlight_absorbed_by_an_opaque_piece_percent": 25, "daylight_through_a_10_nm_film_percent": 30, "width_of_hyperbolic_range_eV": 0.0, "absorption_of_a_small_sphere_in_water_um2_per_um3": {"400 to 700 nm": 18, "700 to 1350 nm": 2.8}, "mean_interband_ε2_from_800_to_2500_nm": 43}, "ground_state": {"method": "r²SCAN", "program": "dft", "energy_above_hull_meV_per_atom": 65, "magnetic_order": "none"}, "notes_on_the_results": {"notes": ["The free electrons' plasma energy is 6.84 eV (7.5 along b, 6.9 at 15° from c and 6.0 at 27° from a). The plasmon is given for light polarised in the direction in which the crystal conducts best. With the transitions between bands, the lowest plasmon lies at 12.71 eV, where that polarisation's ε₁ rises through zero and ε₂, with the free electrons' part, is 1.3.", "Up to 8 eV, the mean ε₂ of the transitions between bands has a local peak of 12 at 3.0 eV. For light polarised in the direction in which the crystal conducts best, the ε₂ of the transitions between bands is already over 1 at 0.3 eV, the lowest energy that is looked at, so no onset is given. A clear window, in which it stays under 1 just above the plasmon, is looked for only where the plasmon lies under 5 eV.", "At 633 nm, depending on the polarisation, the reflectance runs from 71 to 79%, a contrast of 8 points.", "The absorption of a small sphere of it in water has no strong, clear peak between 0.5 and 5 eV, but rises to 102 μm² per μm³ by 5 eV. The sphere's plasmon needs ε₁ near −3.5 and a small ε₂."]}, "run_times": {"this_property": ["r²SCAN single point with independent-particle optics (11 atoms, 320 k-points, 160-point k-mesh for the optics, 136 bands, k·p interpolation between the k-points): 2.4 min on 4 vCPUs (AMD EPYC)."]}}